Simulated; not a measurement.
{"formula": "ZrPtCu4", "space_group": "F-43m", "property": "phonon-limited electrical resistivity", "method": {"name": "Harmonic phonons and their coupling to the electrons by linear response in PBEsol, with spin–orbit coupling, and then the Boltzmann equation, whose result our own script scales to the converged plasma energy", "program": "dft", "known_error": "In our tests on 16 heavy metals it gave 0.6 to 1.3 times the measured resistivities, and typically 0.85 times."}, "notes": ["Its metals are perfectly ordered here, and a real alloy of them may not be. The resistivity is the ordered model's. Scattering by disorder is left out, and can far outweigh the phonons', so the disordered alloy's may be many times higher.", "The mesh of phonons stands for a supercell 12 Å wide. The electrons' smearing of 0.4 eV, with which the phonons were calculated, can hide a weak charge-density wave. For the sums over the Fermi surface, the phonons and their coupling were interpolated onto a much denser mesh.", "The wire is a square one along an edge of the cubic cell, whose walls scatter every electron diffusely. Wires in other directions may differ: in our two tests on cubic metals, they gave up to 7% more in NiAl, and about twice as much in ReO₃.", "In our tests on 19 superconductors, which were without spin–orbit coupling, λ in PBEsol missed the value inferred from experiment by a factor of 1.4 on average.", "It's in PBEsol since we don't run r²SCAN's linear response with spin–orbit coupling."], "caution": "Some of these results are doubtful; see the notes after them.", "structure": {"cell": {"a": 6.852}, "sites": [["Zr", "4a", 0, 0, 0], ["Pt", "4c", 0.25, 0.25, 0.25], ["Cu", "16e", 0.6244, 0.6244, 0.6244]], "relaxed_in": "r²SCAN", "starting_structure": "a calculated one, made by putting other elements into a structure from the Materials Project or the Crystallography Open Database and relaxing it with the learned potential PET-OMat"}, "values": {"resistivity_300K_microohm_cm": 30, "resistivity_rise_300K_percent_per_K": 0.36, "resistivity_77K_microohm_cm": 5.1, "resistivity_of_8nm_wire_along_best_of_three_axes_300K_microohm_cm": 68, "current_weighted_mean_free_path_300K_nm": 13, "drude_lifetime_300K_fs": 32, "electronic_thermal_conductivity_by_wiedemann_franz_300K_W_per_m_K": 25, "plasma_energy_eV": 2.3, "root_mean_square_fermi_speed_1e6_m_per_s": 0.34, "states_of_both_spins_at_fermi_level_per_eV_per_atom": 0.23, "electron_phonon_coupling_lambda": 0.14, "transport_electron_phonon_coupling": 0.15, "phonon_energy_below_which_half_of_the_transport_coupling_lies_meV": 13, "phonon_energy_below_which_half_of_the_resistivity_at_77K_lies_meV": 13}, "ground_state": {"method": "r²SCAN", "program": "dft", "energy_above_hull_meV_per_atom": 0, "magnetic_order": "none"}, "notes_on_the_results": {"notes": ["The ground state is a semimetal, whose bands overlap by under 0.5 eV, so the values depend strongly on where the functional puts the bands' edges. Two such crystals that we compared with measurements got only about a third of their measured resistivities.", "The values aren't for the structure given, but for the one to which it relaxes again in PBEsol without spin–orbit coupling, where its volume is 1.6% smaller.", "The density of states is averaged over much less than 0.1 eV, and a mean over that range differs from it.", "In μΩ cm, the resistivity is 1207 times the transport coupling, λ_tr, over the square of the plasma energy in eV, times 0.97 for how fully 300 K excites the phonons, and times 0.85 for the rest: the current favours the states that scatter least, and the bands change within kT of the Fermi level. The rise with temperature and the value at 77 K are by Ziman's formula, which at 77 K lay 10 to 80% above the full Boltzmann equation in our tests.", "The mean free path isn't scaled to the converged plasma energy, and its convergence with the mesh for the Fermi surface wasn't checked. With an eighth of the points on the mesh for the Fermi surface, the resistivity comes out 2% lower, and the wire's differs by under 1%. The full mesh's density of states is within 3% of the converged one. The phonons' own mesh wasn't refined. At q = (0.5, 0.5, 0.5) in the reciprocal axes of the cell that is given, where a distortion would double the primitive cell, the phonons are merely interpolated, so an instability there could be missed."]}, "run_times": {"this_property": ["PBEsol single point, 2 runs (6 atoms): 4 s (5×5×5 k-mesh) and 6 s (10×10×10 k-mesh) on 4 vCPUs (Intel Xeon).", "PBEsol relaxation (6 atoms, 8×8×8 k-mesh, 5 steps): 9 s on 4 vCPUs (Intel Xeon).", "PBEsol+SOC DFPT electron–phonon coupling with its ground state, Boltzmann resistivity and Eliashberg equations (6 atoms, 432 k-points, 16-point q-mesh, 8,192-point fine k- and q-mesh): 42 min on 60 vCPUs (Intel Xeon).", "Together these used 42 vCPU-hours."]}}